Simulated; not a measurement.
{"property": "capture of carriers at a defect's level", "host": "monoclinic HfO₂", "formula": "HfO2", "space_group": "P2_1/c", "defect": "an interstitial C", "symbol": "C_i", "level": "(+1/0)", "series": ["Capture at the levels of C_i in monoclinic HfO₂", "Capture at the (+1/0) level of C_i in monoclinic HfO₂, alone and with a neighbouring defect", "Capture at the (+1/0) level of interstitials in monoclinic HfO₂", "Capture at the (+1/0) level of interstitial C, in several hosts"], "method": "Every value is calculated by DFT, and not measured, in our plane-wave PAW DFT code. Each is under its method's name: the screened hybrid HSE06; DD-r²SCAN, which is r²SCAN with a share of 1/ε∞ = 0.22 of unscreened exact exchange; the middle-range hybrid HISS; or plain r²SCAN, whose gap is too narrow. The cell has 144 sites, on r²SCAN's lattice, with one mean-value k-point and smooth cutoffs centred on 510 eV (HSE06 and HISS) and 540 eV (DD-r²SCAN and r²SCAN). Each charge's start came from a search of many sites, shapes and spins in r²SCAN and HSE06. HSE06 relaxed those starts. To find two states that a downhill path joins, one charge's structure is then given the other charge and relaxed. Each method relaxed both states at those spins, and followed each along the line through the minima, with closed shells kept unpolarised. Lower electronic states were searched for at both minima's structures, and not at the other points. The points take a looser SCF tolerance than the default, which moved a test's energy by under 0.2 meV. Where the carrier leaves its orbital on the defect, the difference of the two curves is extended as a straight line. Levels have Kumagai and Oba's correction (Phys. Rev. B 89, 195205), and count from that method's own band edges. The ions beyond the cell are added, as a second vibration that a point charge displaces, to the relaxation energies, Huang–Rhys factors, light, barriers and cross-sections. Cross-sections follow Alkauskas, Yan and Van de Walle (Phys. Rev. B 90, 075202), on each method's anharmonic curves. All take HSE06's electron–phonon coupling with the bands within 26 meV of the edge, uncorrected for the cell's charge, and a point charge's Sommerfeld factor at HSE06's harmonic mean mass. That analysis is by our own code. There is no spin–orbit coupling, dispersion term, vibrational entropy or narrowing of the gap by vibrations.", "lab_check": {"result": "This kind missed most of the marks that were set before it was compared with measurements. Only its levels passed. The figures are HSE06's, mostly for Si, Ge and GaN, and no gate oxide or silicon nitride was checked.", "levels": "Passed in HSE06 and DD-r²SCAN, and missed in the other two. 55 of 57 were found, and missed by 0.13 eV on average (10% of the gap), and by up to 0.67. DD-r²SCAN's missed by 0.13, HISS's by 0.18 and r²SCAN's by 0.28. Differences within a host missed by 0.14 eV, which is 90% of their mean size, though those over 0.2 eV had the right sign in 93% of pairs. The only three in oxides (Ga₂O₃ and ZnO) were all about 0.4 eV too shallow (34 to 71% of their depth). HSE06's gaps of GaN and AlN are 8% too narrow, and the other hybrids' 5 to 16% too wide. Oxides' gaps may be further off.", "relaxation_energies": "Missed. 20 were too large by 0.17 eV on average (53% of the measured mean), as an offset and not a factor, and the other hybrids' were larger still. In GaN about 0.07 eV of that comes from how the measured ones are defined. Changes within a host were good to 28%, and those over 0.1 eV had the right sign in 96% of pairs. Ten phonon energies were 37% too low, largely as they leave out the ions beyond the cell.", "light": "Missed. All 16 energies were too low, by 0.45 eV on average (17%; DD-r²SCAN's missed by 12% and HISS's by 11%) and by up to 1.3 in ZnO, though changes over 0.2 eV within a host all had the right sign. Ten widths in GaN were within 11% on average, but their order was unreliable.", "cross_sections": "Missed badly. 30 of 44 got a value. The 16 that release under three times their relaxation energy were off by a median factor of 10, and by up to 10⁵. The other 14 were off by a median factor of about 6,000, and by up to 10¹⁰ or more, nearly all too low, as were all 7 at attractive centres.", "barriers": "Missed. The cross-sections' own had a value for only 11, which missed by 0.02 eV on average, or as much as their size. Of the 16 classical barriers on the curves, 8 were under 0.1 eV, and the rest were 0.12 to 2.3 eV. So a high barrier or a small cross-section here doesn't show that the real capture is slow."}, "known_error": "A random sample, of 69 levels of 25 defects, was repeated in HSE06 in a cell about twice as large, at one k-point. In gaps over 2 eV the levels moved by 0.3% of the gap on average, the relaxation energies by 1.5% of their mean and the barriers by 5% of theirs. In narrower gaps those were 1.3%, 7% and 27%, the last mostly in a few cases. Cross-sections typically moved under twofold, but at worst by over 10⁵ (in Ge). By the later, fuller set of those repeats, about one in nine distances between the minima, and one in seven Huang–Rhys factors, moved by 10% or more. Searching 26 crossings in all coordinates changed their barriers by about 20% of their mean, and lowered 5 by over 0.1 eV. In a small cell, VASP's HSE06 repeated 172 sums of the two relaxation energies to 0.3% of their mean in the wider gaps, and to 0.5% in the narrower. In one more it ended in another electronic state, and was 55% higher. A barrier that rests on an extended curve is rough. Searching 47 defects again, with three times the random moves, found a state that was over 0.1 eV lower at 5 of their 154 stable charges (3%), all in oxides.", "definitions": "Q is the mass-weighted distance along the straight line from the higher charge's minimum (x = 0) to the lower's (x = 1). A charge's relaxation energy is its energy at the other's structure above its own minimum. Its phonon energy is from the cell's curvature along Q about that minimum, and its Huang–Rhys factor counts the phonons in its relaxation. A barrier on the curves is the least classical energy at which the two states meet, with the carrier at its band's edge. Tunnelling or a crossing off the line can make a real activation energy far lower, and a repulsive centre's field adds to it. Marcus's is (released − λ)²/4λ, for the mean relaxation energy λ, where the two are within twofold. A capture is inverted if it releases more than the final charge's relaxation energy. Light's energies are vertical ones, between the level and that band's edge. They're given where they lie in the gap and both charges keep the carrier on the defect, and don't show that it glows. A width is at half height, for a Gaussian. It takes one vibration along the line for all those in the cell, and so is narrower than they would give wherever soft and stiff ones both take part. A cross-section is for direct capture by many phonons alone, into one final structure, and is the coefficient over √(3kT/m), with the density-of-states mass. It leaves out capture through excited or hydrogen-like states, other vibrations, Auger capture and light, so a real one can be far larger. The carrier is taken to be in its band, though many oxides trap holes by themselves. A host's atom between the sites, with an empty site beside it, has sometimes just swung aside by about 1 Å, with its bonds whole. A small v is a vacancy.", "notes_with_values_in_HSE06_unless_they_name_another_method": ["In this host HSE06 traps a hole with no defect, about 0.11 eV from its band's edge. So a defect binds one only by as much as its level is deeper than that."], "band_gap_eV": {"HSE06": 5.72, "DD-r²SCAN": 6.58, "HISS": 6.58, "r²SCAN": 4.59}, "level_above_valence_band_eV": {"HSE06": 3.67, "DD-r²SCAN": 4.2, "HISS": 4.35, "r²SCAN": 2.88}, "distance_between_the_minima_u½Å": {"HSE06": 2.56, "DD-r²SCAN": 2.62, "HISS": 2.65, "r²SCAN": 2.59}, "longest_move_of_an_atom_Å": {"HSE06": 0.26, "DD-r²SCAN": 0.27, "HISS": 0.26, "r²SCAN": 0.28}, "part_of_each_relaxation_energy_from_ions_beyond_the_cell_eV": 0.28, "states": [{"charge": 1, "net_spin_μB": 1, "structure_in_HSE06": "One C lies between the sites, with 2 O at 1.41 Å and 2 Hf at 2.32 to 2.39 Å.", "relaxation_energy_eV": {"HSE06": 1.49, "DD-r²SCAN": 1.57, "HISS": 1.6, "r²SCAN": 1.47}, "phonon_energy_meV": {"HSE06": 36, "DD-r²SCAN": 36, "HISS": 36, "r²SCAN": 37}, "Huang_Rhys_factor": {"HSE06": 37.0, "DD-r²SCAN": 39.0, "HISS": 40.0, "r²SCAN": 35.0}}, {"charge": 0, "net_spin_μB": 0, "structure_in_HSE06": "One C lies between the sites, with 2 O at 1.48 to 1.56 Å and 2 Hf at 2.13 to 2.33 Å.", "relaxation_energy_eV": {"HSE06": 1.5, "DD-r²SCAN": 1.6, "HISS": 1.67, "r²SCAN": 1.43}, "phonon_energy_meV": {"HSE06": 44, "DD-r²SCAN": 45, "HISS": 46, "r²SCAN": 43}, "Huang_Rhys_factor": {"HSE06": 31.0, "DD-r²SCAN": 33.0, "HISS": 34.0, "r²SCAN": 30.0}}], "electron_capture": {"reaction": "C_i(+1) + e⁻ → C_i(0)", "centre": "attractive", "energy_released_eV": {"HSE06": 2.05, "DD-r²SCAN": 2.38, "HISS": 2.22, "r²SCAN": 1.7}, "barrier_on_the_curves_eV": {"HSE06": 0.06, "HISS": 0.05, "r²SCAN": 0.02}, "Marcus's_barrier_eV": {"HSE06": 0.05, "DD-r²SCAN": 0.1, "HISS": 0.05, "r²SCAN": 0.01}, "emitted_light_eV": {"HSE06": 0.54, "DD-r²SCAN": 0.78, "HISS": 0.55, "r²SCAN": 0.27}, "its_width_at_0_K_eV": {"DD-r²SCAN": 0.6}, "absorbed_light_that_frees_the_carrier_eV": {"HSE06": 3.54, "DD-r²SCAN": 3.95, "HISS": 3.82, "r²SCAN": 3.17}, "doubts_on_the_cross_section": "A value over 2.7e-14 cm² passes what s-wave scattering allows at 300 K, so it only shows that the capture is very fast.", "direct_multiphonon_cross_section_at_300_K_cm²": {"HSE06": 1.4e-14, "DD-r²SCAN": 3.3e-15, "HISS": 1.7e-14, "r²SCAN": 4.3e-14}, "its_range_among_the_hybrids_in_decades": 0.7, "in_HSE06": {"coupling_eV_per_u½Å": 0.018, "coupling_taken_at": "C_i(0)", "Sommerfeld_factor_at_300_K": 10.0, "coefficient_at_300_K_cm³_per_s": 1.3e-07, "cross_section_cm²": {"150 K": 1.9e-14, "450 K": 1.3e-14}, "its_activation_energy_near_300_K_eV": -0.01}}, "hole_capture": {"reaction": "C_i(0) + h⁺ → C_i(+1)", "centre": "neutral", "energy_released_eV": {"HSE06": 3.67, "DD-r²SCAN": 4.2, "HISS": 4.35, "r²SCAN": 2.88}, "barrier_rests_on_an_extended_curve_in": "HSE06, DD-r²SCAN and HISS", "Marcus's_barrier_eV": {"HSE06": 0.79, "DD-r²SCAN": 1.08, "HISS": 1.13, "r²SCAN": 0.36}, "emitted_light_eV": {"HSE06": 2.18, "DD-r²SCAN": 2.63, "HISS": 2.75, "r²SCAN": 1.42}, "its_width_at_0_K_eV": {"HSE06": 0.61, "DD-r²SCAN": 0.63, "HISS": 0.64, "r²SCAN": 0.59}, "absorbed_light_that_frees_the_carrier_eV": {"HSE06": 5.18, "DD-r²SCAN": 5.8, "HISS": 6.03, "r²SCAN": 4.31}, "direct_multiphonon_cross_section_at_300_K_cm²": {"HSE06": 4.9e-24, "DD-r²SCAN": "under 1e-24", "HISS": "under 1e-24", "r²SCAN": 2.8e-19}, "in_HSE06": {"coupling_eV_per_u½Å": 0.021, "coupling_taken_at": "C_i(+1)", "Sommerfeld_factor_at_300_K": 1.0, "coefficient_at_300_K_cm³_per_s": 3.2e-17, "cross_section_cm²": {"150 K": "under 1e-24", "450 K": 6.2e-23}, "its_activation_energy_near_300_K_eV": 0.13}}, "agreement_between_methods": {"the_level_lies": {"in the gap's upper half": "HSE06, DD-r²SCAN, HISS and r²SCAN"}, "the_lower_barrier_on_the_curves_is": {"the electron's": "HSE06, DD-r²SCAN, HISS and r²SCAN"}, "the_electron's_capture_is": {"inverted": "HSE06, DD-r²SCAN, HISS and r²SCAN"}, "the_hole's_capture_is": {"inverted": "HSE06, DD-r²SCAN, HISS and r²SCAN"}, "range_of_λ_among_the_hybrids_as_percent_of_its_mean": 9}, "atoms_in_HSE06": {"orbital_that_takes_the_carrier": "By Löwdin's projections at x = 0.5 and one k-point, which can make like atoms differ, it has 48% on C1 (mostly p), 20% on Hf2 (mostly d), 7% on O2 (mostly p) and 6% on O1 (mostly p), and 1% on the half of the atoms that is furthest from the defect.", "bonds_and_near_distances_that_change_most_Å_from_+1_to_0": ["Hf2–C1 2.389 → 2.134", "O1–C1 1.407 → 1.556", "Hf2–O6 2.073 → 2.181", "Hf5–O1 2.319 → 2.229", "O2–Hf4 2.170 → 2.095", "Hf3–O1 2.240 → 2.172"], "columns": "atom | place at x = 0, in Å from the defect's middle | move to x = 1, in Å | moments at x = 0 and 1, in μB | Bader charges likewise", "nearest_atoms": ["C1 | 0.00 0.00 0.00 | 0.23 0.01 0.11 | 0.48 0.00 | 0.56 -0.01", "O2 | 0.49 1.28 -0.34 | 0.00 0.10 -0.02 | 0.11 0.00 | -1.31 -1.27", "Hf2 | 2.11 -0.01 -1.11 | -0.09 -0.04 0.06 | 0.11 0.00 | 2.70 2.59", "O3 | 0.27 0.85 2.37 | -0.04 0.08 0.06 | 0.01 0.00 | -1.34 -1.34", "O4 | -2.19 1.16 0.57 | 0.00 -0.01 -0.01 | 0.02 0.00 | -1.39 -1.40", "O5 | -0.36 -2.12 1.37 | -0.01 -0.01 -0.01 | 0.01 0.00 | -1.34 -1.34", "Hf3 | -1.07 -2.65 -0.57 | 0.01 0.04 -0.02 | 0.01 0.00 | 2.77 2.77", "Hf4 | -1.13 2.69 -0.65 | 0.01 0.00 0.00 | 0.02 0.00 | 2.76 2.76", "Hf5 | -0.59 -0.33 -3.28 | 0.01 -0.01 0.02 | 0.01 0.00 | 2.77 2.77", "O6 | 3.52 1.18 -2.06 | -0.01 0.00 0.00 | 0.00 0.00 | -1.40 -1.41"]}, "curves_in_HSE06": {"columns": "x | Q in u½Å | the cell's energy in eV above its own minimum, of C_i(+1) | of C_i(0). Brackets mark a point that the curve leaves out, as one charge's electrons are changing their state there or before it, and a dash one that wasn't obtained.", "points": ["-1.91 | -4.90 | 2.708 | –", "-1.40 | -3.59 | 1.417 | (3.810)", "-0.82 | -2.10 | 0.539 | (2.847)", "-0.35 | -0.90 | 0.116 | 1.966", "0.00 | 0.00 | 0.000 | 1.221", "0.25 | 0.64 | 0.069 | 0.737", "0.50 | 1.28 | 0.287 | 0.348", "1.00 | 2.56 | 1.208 | 0.000", "1.31 | 3.36 | 2.101 | 0.157", "1.61 | 4.12 | 3.138 | 0.612", "1.91 | 4.89 | (4.384) | 1.408", "2.22 | 5.69 | – | 2.603"]}, "host_crystal": {"primitive_cell_Å": ["5.1136 0.0000 -0.0068", "0.0000 5.1816 0.0000", "-0.8647 0.0000 5.2237"], "supercell_matrix": [[-1, 2, -1], [1, 2, 1], [2, -1, -1]], "nearest_image_Å": 12.4, "means_over_directions_in_r²SCAN": {"optical_permittivity": 4.55, "static_permittivity": 17.6, "mean_longitudinal_optical_phonon_meV": 83}, "masses_of_one_band_and_valley_in_HSE06": {"electron": {"density_of_states": 1.6, "harmonic_mean": 1.3}, "hole": {"density_of_states": 3.1, "harmonic_mean": 2.7}}}, "run_times": ["HSE06 relaxation and search for lower electronic states in our DFT code, 3 runs (145 atoms): 28 to 30 s each on one H200.", "HSE06 in our DFT code: both charges' relaxations, the points of both curves, and the searches for lower electronic states (145 atoms): 207 s on one H200.", "HSE06 relaxation of the perfect supercell, and band edges in the primitive cell, in our DFT code (144 atoms): 19 s on one H200.", "HSE06 electron–phonon couplings with the band edges in our DFT code (145 atoms): 148 s on one H200.", "DD-r²SCAN in our DFT code: both charges' relaxations, the points of both curves, and the searches for lower electronic states (145 atoms): 258 s on one H200.", "DD-r²SCAN relaxation of the perfect supercell, and band edges in the primitive cell, in our DFT code (144 atoms): 17 s on one H200.", "HISS in our DFT code: both charges' relaxations, the points of both curves, and the searches for lower electronic states (145 atoms): 271 s on one H200.", "HISS relaxation of the perfect supercell, and band edges in the primitive cell, in our DFT code (144 atoms): 49 s on one H200.", "r²SCAN in our DFT code: both charges' relaxations, the points of both curves, and the searches for lower electronic states (145 atoms): 1,176 s on 32 vCPUs (Intel Xeon).", "r²SCAN relaxation of the perfect supercell, and band edges in the primitive cell, in our DFT code (144 atoms): 20 s on 32 vCPUs (AMD EPYC)."]}